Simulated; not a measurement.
{"formula": "LaNiGe2", "space_group": "Cmcm", "property": "Bader charges", "method": {"name": "r²SCAN, with Bader's analysis of the density", "program": "our DFT code", "known_error": "In our tests on over 100 crystals, our DFT code's and VASP's mean charges of an element differed by 0.01 e in the median, and by about 0.3 e at most, in perchlorates, where our DFT code's match a calculation with all the electrons."}, "notes": ["Sites are numbered by element in the order of the structure's list, and are given only where an element's atoms differ by 0.05 e or more.", "A Bader charge is not an oxidation state: in a salt it's usually smaller, and in an alloy it also counts how the atoms share the space.", "Our own script averages the atoms' charges, and gives any maximum of the density on a bond between two like atoms of a non-metal or metalloid to those atoms.", "Electrons between the atoms, as in an electride, count as an atom's unless the density has a maximum there."], "structure": {"cell": {"a": 4.329, "b": 16.856, "c": 4.238}, "sites": [["La", "4c", 0, 0.1089, 0.25], ["Ni", "4c", 0, 0.3168, 0.25], ["Ge", "4c", 0, 0.4566, 0.25], ["Ge", "4c", 0, 0.75, 0.25]], "relaxed_in": "r²SCAN", "starting_structure": "a calculated one from the Materials Project"}, "values": {"mean_charges_e": {"La": 1.51, "Ni": -0.45, "Ge": -0.53}, "charges_of_unlike_sites_e": {"Ge1": -0.77, "Ge2": -0.29}, "mean_basin_volumes_Å3": {"La": 21.6, "Ni": 14.5, "Ge": 20.6}}, "ground_state": {"method": "r²SCAN", "program": "our DFT code", "energy_above_hull_meV_per_atom": 0, "magnetic_order": "none"}, "run_times": {"this_property": ["Our DFT code, r²SCAN single point with Bader charges (8 atoms, 540 k-points): 16 s on 4 vCPUs (AMD EPYC)."]}}